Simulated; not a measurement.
{"formula": "Ra2GaGeN", "space_group": "P2_1/m", "property": "effective masses", "method": {"name": "r²SCAN+rVV10 without spin–orbit coupling or phonons, as the bare bands' conductivity masses, averaged over each edge's carriers at 300 K", "program": "The DFT code and BoltzTraP2 26.3.1"}, "notes": ["A carrier's mass is the harmonic mean over directions.", "The distance to the next band is the least at one k-point, among the states within 0.1 eV of the edge.", "Coordinates of k are in the reciprocal axes of the conventional cell.", "The remaining notes are on the crystal's structure and ground state.", "Nearly all the compounds of Ra from which the hull is built are copies of like elements' compounds, so a missing competing phase is likelier than usual."], "caution": "Some of these results are doubtful; see the notes after them.", "structure": {"cell": {"a": 7.432, "b": 4.248, "c": 9.569, "beta": 109.08}, "sites": [["Ra", "2e", 0.1875, 0.25, 0.3833], ["Ra", "2e", 0.2052, 0.25, 0.9602], ["Ga", "2e", 0.5402, 0.25, 0.7536], ["Ge", "2e", 0.652, 0.25, 0.2965], ["N", "2e", 0.8086, 0.25, 0.8279]], "relaxed_in": "r²SCAN+rVV10", "starting_structure": "a calculated one, made by putting other elements into a structure from the Materials Project or the Crystallography Open Database, with its cell estimated from like compounds, by learned potentials and a fit to DFT's volumes"}, "values": {"electron_mass_mₑ": 0.45, "electron_masses_by_direction_mₑ": {"along b": 0.3, "along [101]": 0.44, "at 16° from [10−1]": 0.92}, "electron_density_of_states_mass_mₑ": 0.99, "effective_density_of_conduction_states_at_300_K_per_cm3": 2.5e+19, "conduction_bottom_at": "near k = (0.5, 0.46, −0.5)", "distance_to_the_next_conduction_band_eV": 0.0, "hole_mass_mₑ": 0.26, "hole_masses_by_direction_mₑ": {"along b": 0.094, "at 2° from c": 1.2, "at 2° from the normal to the bc plane": 23}, "hole_density_of_states_mass_mₑ": 1.2, "effective_density_of_valence_states_at_300_K_per_cm3": 3.2e+19, "valence_top_at": "zone-boundary point k = (0.5, 0, 0)", "distance_to_the_next_valence_band_eV": 0.32}, "ground_state": {"method": "r²SCAN+rVV10", "program": "dft", "energy_above_hull_meV_per_atom": 0, "magnetic_order": "none"}, "notes_on_the_results": {"notes": ["The gap of these bands, 0.20 eV, is well under HSE06's with spin–orbit coupling, 0.48, so a light band's mass is probably too light.", "The remaining notes are on the crystal's structure and ground state.", "In r²SCAN+rVV10, a gap as narrow as this crystal's is often half the real one, or less."], "on_the_method": {"known_error": "These bands' gap is far from HSE06's, which our tests don't cover, and a light band's mass can then be off by a factor of two or more."}}, "run_times": {"this_property": ["r²SCAN+rVV10 single point with band energies, 6 runs (10 atoms, 90 k-points): from 20 s (bands at 56 k-points) to 98 s (bands at 320 k-points) on 16 vCPUs (Intel Xeon), summing to 5.3 min.", "r²SCAN+rVV10 single point with band energies (10 atoms, 90 k-points, bands at 1 k-point): 73 s on 4 vCPUs (Intel Xeon).", "BoltzTraP2, band interpolation and Boltzmann transport (10 atoms, 4 bands, 805 irreducible k-points): 22 s on 4 vCPUs (Intel Xeon).", "Together these used 91 vCPU-minutes."]}}